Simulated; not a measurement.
{"formula": "K3CdH5", "space_group": "I4/mcm", "property": "relaxed structure and formation energy", "method": {"name": "r²SCAN", "program": "dft", "known_error": "On compounds other than oxides and halides in our tests, it missed measured formation enthalpies by 0.06 eV per atom and volumes by 1.6% on average. Its competing phases and elements may have used any of our builds. Put on one zero, their energies agreed within 0.13 meV per atom in nine of ten, but about one magnetic run in fifty ended in another state."}, "notes": ["A learned potential took the relaxation's first steps, and DFT finished it. No distortion of lower symmetry was looked for, except any that an order of spins or orbitals brings, so the crystal may be unstable against one.", "The hull is built from a list of measured and predicted phases of these elements, in the same method. Most of those were relaxed by a learned potential and then loosely by DFT, which in a few left the potential's cell as it was.", "The formation energy leaves out zero-point energy, which matters with so much hydrogen.", "A label such as K1 counts that element's sites, in the structure's order.", "The formation energy is relative to bcc K, hcp Cd and H₂ molecules.", "Our list of phases has no other structure of this formula, so none was compared.", "The gap in r²SCAN is typically 20 to 30% too narrow, by our tests."], "structure": {"cell": {"a": 7.592, "c": 11.686}, "sites": [["K", "4a", 0, 0, 0.25], ["K", "8h", 0.1798, 0.6798, 0], ["Cd", "4b", 0, 0.5, 0.25], ["H", "4c", 0, 0, 0], ["H", "16l", 0.1345, 0.6345, 0.3449]], "relaxed_in": "r²SCAN", "before_relaxation": {"source": "a calculated one from the Alexandria database", "space_group": "I4/mcm", "cell": {"a": 7.582, "c": 11.718}, "sites": [["K", "4a", 0, 0, 0.25], ["K", "8h", 0.1806, 0.6806, 0], ["Cd", "4b", 0, 0.5, 0.25], ["H", "4c", 0, 0, 0], ["H", "16l", 0.1357, 0.6357, 0.3453]]}}, "values": {"formation_energy_eV_per_atom": -0.251, "energy_above_hull_meV_per_atom": 0, "cohesive_energy_eV_per_atom": 1.95, "band_gap_eV": 3.95, "gap_is_direct": false, "least_direct_gap_eV": 4.0, "density_g_per_cm3": 2.32, "volume_Å3_per_atom": 18.71, "magnetic_order": "none", "dimensions_of_bonding": 3, "is_polar": false, "nearest_neighbours_Å": {"Cd–H": 1.82, "K–H": 2.69}, "neighbours": {"K1": "10 H (2 at 2.92 and 8 at 3.16 Å)", "K2": "8 H (2 at 2.69, 2 at 2.79 and 4 at 3.02 Å)", "Cd": "4 H at 1.82 Å [CdH₄ tetrahedron, angles 105 to 112°]", "H1": "6 K (4 at 2.79 and 2 at 2.92 Å)", "H2": "1 Cd at 1.82 Å and 5 K (1 at 2.69, 2 at 3.02 and 2 at 3.16 Å)"}, "shortest_distances_of_other_pairs_Å": {"K–Cd": 3.5, "K–K": 3.86}, "lowest_mixture_of_other_formulas": [{"formula": "K2CdH4", "space_group": "Pnma", "share_of_atoms": 0.778, "formation_energy_eV_per_atom": -0.235, "structure_is_by_analogy": true}, {"formula": "KH", "space_group": "Fm-3m", "share_of_atoms": 0.222, "formation_energy_eV_per_atom": -0.292, "structure_is_from": "the Materials Project"}], "energy_above_that_mixture_meV_per_atom": -3}, "notes_on_the_results": {"notes": ["The relaxed crystal is itself among the listed phases, one built by analogy with a form of K₃ZnH₅.", "No moments survive from a start with parallel spins.", "The band gap is indirect, from Γ to a point near k = (0.29, 0, 0). At their nearest, the two edges' k-points lie 0.24 Å⁻¹ apart. The least direct gap lies at a point near k = (0.24, 0, 0). Here k is in the reciprocal axes of the conventional cell."]}, "run_times": {"relaxation_and_ground_state": ["The learned potential PET-MAD, first guess at the structure, which DFT may not use (18 atoms): 11 s on 4 vCPUs (AMD EPYC).", "r²SCAN single point, 2 runs (18 atoms): 19 s (3×3×3 k-mesh, spin-polarised) and 22 s (5×5×5 k-mesh) on 4 vCPUs (Intel Xeon).", "r²SCAN relaxation (18 atoms, 3×3×3 k-mesh, 4 steps): 17 s on 4 vCPUs (Intel Xeon).", "r²SCAN single point with band energies (18 atoms, 3×3×3 k-mesh, bands at 42 k-points): 7 s on 16 vCPUs (AMD EPYC).", "r²SCAN single point with band energies, 2 runs (18 atoms, 3×3×3 k-mesh): 16 s (bands at 12 k-points) and 18 s (bands at 18 k-points) on 4 vCPUs (Intel Xeon).", "Together these used 8.7 vCPU-minutes."]}}